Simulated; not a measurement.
{"formula": "Au4Si", "space_group": "I-42m", "property": "a calculation that gave no result", "of": {"calculation": "the Boltzmann equation for a metal", "settings": {"spin-orbit": true, "functional": "PBEsol"}}, "method": {"name": "An attempt at harmonic phonons and their coupling to the electrons by linear response in PBEsol, with spin–orbit coupling, and then at the Boltzmann equation", "program": "dft"}, "structure": {"cell": {"a": 5.709, "c": 5.532}, "sites": [["Au", "8i", 0.2045, 0.2045, 0.3377], ["Si", "2a", 0, 0, 0]], "relaxed_in": "r²SCAN", "starting_structure": "a calculated one from the Open Quantum Materials Database"}, "ground_state": {"method": "r²SCAN", "program": "dft", "energy_above_hull_meV_per_atom": 0, "magnetic_order": "none"}, "notes_on_the_results": {"notes": ["It was stopped before it finished."]}, "run_times": {"this_calculation": ["PBEsol single point, 2 runs (5 atoms): 5 s (5×5×5 k-mesh) and 12 s (10×10×10 k-mesh) on 4 vCPUs (Intel Xeon).", "PBEsol relaxation, 2 runs (5 atoms): 21 s (8×8×8 k-mesh, 8 steps) and 34 s (10×10×10 k-mesh, 6 steps) on 4 vCPUs (Intel Xeon).", "PBEsol+SOC DFPT electron–phonon coupling with its ground state, Boltzmann resistivity and Eliashberg equations, 2 runs (5 atoms): 11 min (6×6×6 k-mesh, 3×3×3 q-mesh, 20×20×20 fine k- and q-mesh) and 3.7 h (432 k-points, 16-point q-mesh, 8,192-point fine k- and q-mesh) on 60 vCPUs (Intel Xeon).", "PBEsol+SOC DFPT electron–phonon coupling with its ground state, Boltzmann resistivity and Eliashberg equations, out of memory (5 atoms, 360 k-points, 45-point q-mesh): 18 min on 60 vCPUs (Intel Xeon).", "Together these used 248 vCPU-hours."]}}